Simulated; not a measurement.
{"formula": "MnRuPtAl", "space_group": "F-43m", "property": "Mössbauer parameters", "of": {"nucleus": "99Ru"}, "method": {"name": "r²SCAN", "program": "dft", "known_error": "In our tests its isomer shifts missed 11 measured ones by 0.06 mm/s on average, of a range of 1.9."}, "notes": ["The parameters are for atoms at rest. Velocities are for the γ ray of 89.4 keV. The coupling is eQVzz, for the excited level's tabulated quadrupole moment Q of +231 mb (Stone, IAEA, INDC(NDS)-0833, 2021).", "The hyperfine field rests on the calculated magnetic order, leaves out its orbital and dipolar parts, which can be as large, and isn't given as a value. In our tests on two oxides, with parallel spins, it was 0.9 and 2.9 times the measured one.", "The isomer shift is against Ru metal, from the density at the nucleus by a straight line that is fitted to the measured shifts of 11 sites. Four of those are complex ions, which we calculated in salts of our own choice. We haven't compared this nucleus's calculated couplings with measured ones.", "Spin–orbit coupling is left out, which can move the gradients at and beside Pt. In our tests it moved some heavy elements' by next to nothing, and Bi's in Bi₂Se₃ by over half.", "The gradients are those of the magnetic state, whose order, uneven filling of the orbitals or slight distortion can give a site a gradient or an asymmetry that the structure's symmetry forbids.", "A range runs over a site's atoms, which the magnetic state makes differ.", "The remaining notes are on the crystal's structure and ground state.", "r²SCAN can give a metal moments that are too large, or that the real one lacks, and can choose the wrong order."], "caution": "The crystal's structure or ground state is in some doubt; see the notes after the results.", "values": {"sites": {"Ru": {"isomer_shift_mm_per_s": {"from": -0.53, "to": -0.48}, "quadrupole_coupling_mm_per_s": {"from": -0.03, "to": 0.15}, "Vzz_1e21_V_per_m2": {"from": -0.43, "to": 1.89}, "asymmetry": 0, "Vzz_axis": "along ⟨111⟩ (along its bonds to Al and Mn)", "contact_hyperfine_field_T": null}}}, "structure": {"cell": {"a": 6.058}, "sites": [["Mn", "4a", 0, 0, 0], ["Ru", "4c", 0.25, 0.25, 0.25], ["Pt", "4d", 0.75, 0.75, 0.75], ["Al", "4b", 0.5, 0.5, 0.5]], "relaxed_in": "r²SCAN", "starting_structure": "a calculated one from the Alexandria database"}, "ground_state": {"method": "r²SCAN", "program": "dft", "energy_above_hull_meV_per_atom": 45, "magnetic_order": "antiferromagnetic"}, "notes_on_the_results": {"notes": ["At Ru the calculation gives a contact hyperfine field of size 8.6 to 26.2 T.", "By Löwdin's projections, Ru's d orbitals hold 7.65 electrons, and dxy + dx²−y² − (dxz + dyz)/2 − dz² is +0.06, with z along the axis of Vzz. These counts move charge from anions to cations, so they compare only between sites with like neighbours, and to about 0.03 electron. A positive imbalance makes Vzz more positive, but uneven p orbitals, which aren't counted, often outweigh it.", "The structure's symmetry would allow no gradient at Ru, but the magnetic order, or a distortion too slight to be shown, breaks that symmetry.", "The remaining notes are on the crystal's structure and ground state.", "In its magnetic order, a distortion shifts atoms by up to 0.03 Å, which is averaged out in the structure that is given."]}, "run_times": {"this_property": ["r²SCAN single point with electric field gradients, 2 runs (16 atoms, spin-polarised): 56 s (432 k-points) and 83 s (1,024 k-points) on 16 vCPUs (Intel Xeon).", "r²SCAN single point (16 atoms, 432 k-points, spin-polarised): 38 s on 16 vCPUs (Intel Xeon).", "Together these used 47 vCPU-minutes."]}}